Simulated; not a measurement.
{"formula": "ScAlSe3", "space_group": "Ama2", "property": "quasiparticle band gap", "method": {"name": "G₀W₀ from r²SCAN, without phonons or spin–orbit coupling, but for the values that name the coupling", "program": "dft", "known_error": "In our tests on 44 semiconductors without heavy atoms, none an oxide, G₀W₀ from r²SCAN missed the measured band gap by 0.15 eV on average, and was more often too wide."}, "notes": ["For the gap with spin–orbit coupling, each band edge is moved as the coupling moves it in r²SCAN.", "Excitons absorb light below this gap: by some tens of meV in a covalent semiconductor, by up to several tenths of an eV in an oxide, and by 1 to 4 eV where molecular ions or separate groups, such as NO₂⁻ or VO₄³⁻, hold them.", "The DFT code gives the quasiparticle levels, and our own scripts extrapolate them in plane waves and k-points and interpolate them onto a denser mesh of k-points.", "Coordinates of k are in the reciprocal axes of the conventional cell."], "caution": "Some of these results are doubtful; see the notes after them.", "values": {"band_gap_eV": 3.1, "gap_type": "direct, or nearly so", "valence_top_at": "Γ", "conduction_bottom_at": "Γ", "least_direct_gap_eV": 3.1, "numerical_error_eV": 0.06, "quasiparticle_weight_at_valence_top": 0.77, "quasiparticle_weight_at_conduction_bottom": 0.74, "gap_between_the_same_states_in_r²SCAN_eV": 1.84, "gap_between_the_same_states_with_bare_exchange_eV": 9.7, "band_gap_with_spin_orbit_eV": 3.04, "least_direct_gap_with_spin_orbit_eV": 3.04}, "structure": {"cell": {"a": 3.863, "b": 21.444, "c": 6.375}, "sites": [["Sc", "4b", 0.25, 0.1714, 0], ["Al", "4b", 0.25, 0.3751, 0.0724], ["Se", "4b", 0.25, 0.0747, 0.7225], ["Se", "4b", 0.25, 0.2754, 0.2504], ["Se", "4b", 0.25, 0.3865, 0.7064]], "relaxed_in": "r²SCAN+rVV10", "starting_structure": "a calculated one from the Alexandria database"}, "ground_state": {"method": "r²SCAN+rVV10", "program": "dft", "energy_above_hull_meV_per_atom": 25, "band_gap_eV": 1.82, "magnetic_order": "none"}, "notes_on_the_results": {"notes": ["G₀W₀ starts from r²SCAN without rVV10, whose gap on this structure is 1.84 eV.", "Other k-points, in another valley or along a flat band, lie so near an edge in energy that whether the gap is direct is too close to tell. Taken at face value, the conduction band is 0.03 eV higher at the zone-boundary point k = (0, 1, 0) than at Γ.", "On 30 k-points, with the screening and the empty bands cut off at 100 eV, G₀W₀'s gap is an unconverged 3.00 eV. Extrapolating the mesh, from 12 and 30 points, changes that by +0.02 eV. Extrapolating the basis, by runs with harder PAW files and cutoffs of up to 260 eV on a coarser mesh, and by a remainder that is fitted to higher cutoffs in small cells, changes it by +0.09 eV. The numerical error is about ±0.06 eV, mostly from the basis.", "The remaining notes are on the crystal's structure and ground state.", "The crystal lies 25 meV per atom above another structure of this formula, one built by analogy with a form of ScGaSe₃, in space group Pnma."]}, "run_times": {"this_property": ["G₀W₀@r²SCAN quasiparticle energies with their ground state, 3 runs (10 atoms): from 40 s (2×2×2 k-mesh, 661 bands, 100 eV screening cutoff) to 85 s (12 k-points, 661 bands, 100 eV screening cutoff) on 4 vCPUs (Intel Xeon), summing to 3.4 min.", "G₀W₀@r²SCAN quasiparticle energies with their ground state, 2 runs (10 atoms): 48 s (2×2×2 k-mesh, 1,341 bands, 165 eV screening cutoff) and 90 s (30 k-points, 661 bands, 100 eV screening cutoff) on 16 vCPUs (Intel Xeon).", "G₀W₀@r²SCAN quasiparticle energies with their ground state (10 atoms, 2×2×2 k-mesh, 2,583 bands, 260 eV screening cutoff): 97 s on 60 vCPUs (Intel Xeon).", "r²SCAN+rVV10 single point with band energies (10 atoms, 36 k-points, bands at 13 k-points): 13 s on 4 vCPUs (Intel Xeon).", "r²SCAN single point, 2 runs (10 atoms): 8 s (36 k-points) and 24 s (144 k-points) on 4 vCPUs (AMD EPYC).", "r²SCAN single point with band energies, 2 runs (10 atoms, 36 k-points): 7 s (bands at 9 k-points) and 25 s (bands at 61 k-points) on 4 vCPUs (AMD EPYC).", "r²SCAN+SOC single point with band energies (10 atoms, 36 k-points, with a search for the band edges over many further k-points): 10 s on 16 vCPUs (AMD EPYC).", "Together these used 2.6 vCPU-hours."]}}